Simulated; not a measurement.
{"formula": "Mg3SnTe4", "space_group": "P2/c", "property": "band gap", "method": {"name": "HSE06, without phonons or spin–orbit coupling, but for the values that name the coupling", "program": "dft", "known_error": "In our tests on 27 semiconductors to which it gave under 1 eV, HSE06 missed the measured gap by 0.2 eV on average."}, "notes": ["HSE06's band edges were sought on its k-mesh, at points where the ground state's bands lie at or near their edges, and where its own levels pointed to a narrower gap. So a place that symmetry doesn't fix is usually taken from those bands, and is only rough.", "The change that spin–orbit coupling makes to the gap is from HSE06 made self-consistent with it.", "Coordinates of k are in the reciprocal axes of the conventional cell."], "structure": {"cell": {"a": 7.409, "b": 8.557, "c": 7.401, "beta": 109.41}, "sites": [["Mg", "2e", 0, 0.1234, 0.25], ["Mg", "2e", 0, 0.6264, 0.25], ["Mg", "2f", 0.5, 0.8768, 0.25], ["Sn", "2f", 0.5, 0.3737, 0.25], ["Te", "4g", 0.2348, 0.3664, 0.501], ["Te", "4g", 0.2463, 0.1176, 0.9911]], "relaxed_in": "r²SCAN+rVV10", "starting_structure": "a calculated one from the Alexandria database"}, "values": {"band_gap_eV": 0.79, "gap_type": "indirect", "valence_top_at": "near k = (0.12, 0.23, 0.11)", "conduction_bottom_at": "near k = (0.34, 0, −0.33)", "least_direct_gap_eV": 1.51, "least_direct_gap_at": "near k = (0, 0.4, 0)", "band_gap_with_spin_orbit_eV": 0.75, "least_direct_gap_with_spin_orbit_eV": 1.45}, "ground_state": {"method": "r²SCAN+rVV10", "program": "dft", "energy_above_hull_meV_per_atom": 49, "band_gap_eV": 0.69, "band_gap_with_spin_orbit_eV": 0.65, "magnetic_order": "none"}, "run_times": {"this_property": ["HSE06 single point with band energies (16 atoms, 40 k-points, bands at 13 k-points): 38 s on 32 vCPUs (AMD EPYC).", "HSE06 single point with band energies (16 atoms, 8 k-points, bands at 3 k-points): 17 s on 16 vCPUs (AMD EPYC).", "HSE06+SOC single point with band energies (16 atoms, 8 k-points, bands at 3 k-points): 68 s on 32 vCPUs (AMD EPYC).", "Together these used 61 vCPU-minutes."]}}